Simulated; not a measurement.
{"formula": "Mg2Ir2Zn", "space_group": "Immm", "property": "orbital make-up of the electronic states", "method": {"name": "r²SCAN, with Löwdin's projections of the states", "program": "our DFT code", "known_error": "In our tests on 61 crystals, our DFT code and VASP agreed within 0.05 eV on a centre and 1 point on a share nine times in ten, but another choice of orbitals often changes a share by 10 to 60% of itself, and typically moves a centre by 0.1 eV, or by 0.3 for an early metal's d and 0.7 for a metal's p."}, "notes": ["Our DFT code projects the states on free atoms' orbitals, made orthogonal by Löwdin's method, and our own script averages over energy, so counts and shares are approximate.", "A shell's centre is the mean energy of the middle 80% of its filled states, over all its element's atoms, and its marks are the means around their 10% and 90% points. Its count includes its share of the bonds, so a formally empty shell has one too.", "In our tests against measurement (in arXiv:1505.05245 and arXiv:2007.11150), r²SCAN put the d states of Zn and Cd 1.6 to 3.2 eV too high.", "Energies are from the Fermi level, and states are counted down to −12 eV, or −17 for Zn 3d. A shell may have gaps between its marks, so its centre is a mean and needn't be a level. Weight in a distant band can pull a mark far out, and the centre too.", "Densities of states are of both spins, and are converged to about 5%, except beside narrow peaks and in dips. Those at the Fermi level are averaged over about 0.1 eV, so beside a steep edge they take in its tail.", "The rest of the states lies in shells that aren't named, such as most elements' outer s, or in no orbital, as between the atoms. Most metals' empty p shells aren't projected on, so their neighbours' counts and shares take in part of that weight.", "These states are calculated without spin–orbit coupling, which would split Ir 5d."], "caution": "The crystal's structure or ground state is in some doubt; see the notes after the results.", "values": {"filled_shells": {"Ir 5d": {"electrons_per_atom": 8.5, "centre_eV": -2.58, "lower_mark_eV": -4.6, "upper_mark_eV": -1.0}, "Zn 3d": {"electrons_per_atom": 9.9, "centre_eV": -7.11, "lower_mark_eV": -7.4, "upper_mark_eV": -6.5}}, "states_at_the_fermi_level_per_eV_per_atom": 0.44, "mean_states_per_eV_per_atom_in_ranges_from_the_fermi_level": {"−1.5 to 0 eV": 0.63, "−0.3 to 0 eV": 0.49, "0 to 0.3 eV": 0.48, "0 to 1.5 eV": 0.4}, "shares_at_the_fermi_level_percent": {"Ir 5d": 66, "Zn 3d": 1, "the rest": 33}, "states_at_the_fermi_level_per_eV_per_atom_of_its_element": {"Ir 5d": 0.72, "Zn 3d": 0.03}}, "structure": {"cell": {"a": 4.111, "b": 5.311, "c": 7.735}, "sites": [["Mg", "4i", 0, 0, 0.3035], ["Ir", "4g", 0, 0.2677, 0], ["Zn", "2b", 0, 0.5, 0.5]], "relaxed_in": "r²SCAN", "starting_structure": "a calculated one from the Alexandria database"}, "ground_state": {"method": "r²SCAN", "program": "our DFT code", "energy_above_hull_meV_per_atom": 75, "magnetic_order": "antiferromagnetic", "kind_of_order_is_decided_in_this_method": false}, "notes_on_the_results": {"notes": ["Within 1.5 eV of the Fermi level the density of states, per eV and atom and averaged over about 0.1 eV, is highest (1.39) at the lower end of that range. Within 1.5 eV of the Fermi level it is lowest (0.30) at +1.40 eV.", "The remaining notes are on the crystal's structure and ground state.", "The magnetic order is undecided, since the lowest states are too close to rank with confidence. DFT often gives a metal weak moments that the real one lacks, so this one's may not be real.", "The moments vanish in a run with spin–orbit coupling, so the magnetic order that is given may exist only without it."]}, "run_times": {"this_property": ["Our DFT code, r²SCAN single point with density of states (10 atoms, 315 k-points, 1,872-point k-mesh for the density of states, spin-polarised): 36 s on 16 vCPUs (Intel Xeon)."]}}